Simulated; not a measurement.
{"formula": "Rb2Pb2BiSb", "space_group": "P3m1", "property": "spin–orbit splittings at the band edges", "method": {"name": "r²SCAN with spin–orbit coupling", "program": "dft", "known_error": "In our tests on 11 semiconductors with no atom heavier than tellurium, r²SCAN's split-off energies were typically 5% under the measured ones (in Carrier and Wei, arXiv:cond-mat/0403409), while its gaps are usually too narrow, and its spin splittings have had only one test against measurement (Sakano et al., arXiv:1205.3005)."}, "notes": ["The bands, and so the gap, were made self-consistent with spin–orbit coupling, with no atom moved.", "The remaining notes are on the crystal's structure and ground state.", "Without spin–orbit coupling, the gap in r²SCAN+rVV10 of a compound of Pb, Bi or Po can be far wider than the real one, as it is in PbTe and Bi₂Te₃.", "With spin–orbit coupling a gap in r²SCAN+rVV10 is usually too narrow, so it needn't be nearer the real one than the gap without."], "structure": {"cell": {"a": 4.618, "c": 13.178}, "sites": [["Rb", "1a", 0, 0, 0], ["Rb", "1b", "1/3", "2/3", 0.4944], ["Pb", "1c", "2/3", "1/3", 0.2913], ["Pb", "1c", "2/3", "1/3", 0.7956], ["Bi", "1a", 0, 0, 0.6821], ["Sb", "1b", "1/3", "2/3", 0.1841]], "relaxed_in": "r²SCAN+rVV10", "starting_structure": "a calculated one from the Open Quantum Materials Database"}, "values": {"r²SCAN_gap_without_the_coupling_eV": 0.47, "r²SCAN_gap_with_the_coupling_eV": 0.0}, "ground_state": {"method": "r²SCAN+rVV10", "program": "dft", "energy_above_hull_meV_per_atom": 16, "magnetic_order": "none"}, "notes_on_the_results": {"notes": ["With the coupling any gap is under 0.05 eV in this functional, so there are no band edges to tell of."]}, "run_times": {"this_property": ["r²SCAN single point, 2 runs (6 atoms): 10 s (50 k-points) and 11 s (192 k-points) on 4 vCPUs (Intel Xeon).", "r²SCAN single point with band energies, 4 runs (6 atoms, 144 k-points): from 10 s (bands at 20 k-points) to 23 s (bands at 70 k-points) on 4 vCPUs (Intel Xeon), summing to 59 s.", "r²SCAN+SOC single point with band energies (6 atoms, 72 k-points, with a search for the band edges over many further k-points): 29 s on 16 vCPUs (Intel Xeon).", "Together these used 13 vCPU-minutes."]}}